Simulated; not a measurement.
{"step": "SiF* → F* + Si*", "face": "IrSi(011)", "about": "Part of a network of reactions for the thermal atomic layer deposition of IrSi on itself. The slab was cut from the crystal at rev-vdW-DF2's lattice (a = 5.556, b = 3.295, c = 6.265 Å), and is 7.4 Å thick, with its lowest 50% of atoms held and Si outermost. In rev-vdW-DF2 it had the lowest surface energy, by only 1 to 3%, of 38 endings of 9 low-index faces that aren't polar, each in its smallest cell, at chemical potentials midway between those of the film's equilibria with its two neighbouring solids. In rev-vdW-DF2's tests of this slab with Cl, CO and an adatom, a finer k-mesh than the energies' moved an energy of adsorption by up to 0.03 eV (1.6%), and more held layers by 0.07 eV (4.1%), where the percentages are of those energies' mean size.", "method": "Plane-wave PAW DFT in our DFT code. rev-vdW-DF2 made the structures and vibrations, from starts that learned potentials proposed, and r²SCAN+rVV10, optB88-vdW and RPBE are single points on those structures. optB88-vdW is close kin to rev-vdW-DF2, so their agreement shows little, and RPBE has no dispersion, so it binds large fragments too weakly. A star marks what is adsorbed. Each fragment is alone in its cell on a clean face, where a film that grows is crowded and rough. Energies are electronic, with no zero-point energy unless they say so. The slab is Ir48Si48, with its lowest 48 atoms held, in a cell of 1.57 nm² by 22.5 Å, with a dipole correction. Its k-mesh is 2×2 shifted for structures and 2×2 shifted for energies, which are extrapolated from a Gaussian smearing of 0.2 eV. Each energy had a search for lower electronic states. rev-vdW-DF2's also tested for a magnet, and the other methods have spin only where it found one. Wavenumbers are with the slab held still, so by the reduced mass the stretch of a bond to one of its atoms is too low, by up to about half where that atom is much the lighter. Reactants and products are each at their lowest found, and apart, from runs that aren't among those timed here. Atoms count as bonded within 1.22 times the sum of their covalent radii plus 0.1 Å, and hollows of different stacking aren't told apart.", "search": "The learned potential PET-MAD began 18 scans and 40 guesses with the bonds half made, and refined the lowest, which it also tried at 24 other places. Another learned potential climbed from 32 copies of the lowest tops. DFT tried 3 of the lowest paths, and a lower one may exist. Moves between sites and conformers are taken to be faster than the step. One calculator jumped between all these structures, which is the likely cause of any warning on its trajectory's energy.", "known_errors": ["Against 15 barriers of small molecules on Ru, Rh, Ir and NiAl, derived from measurements (three are those of functionals that match molecular beams, one of them RPBE), the mean absolute error was 0.41 eV (46% of the mean size) in rev-vdW-DF2, 0.50 (55%) in r²SCAN+rVV10, 0.35 (39%) in optB88-vdW and 0.16 (18%) in RPBE. On average rev-vdW-DF2 put the 7 from the gas 0.56 eV (77%) too low, the 5 splittings on the surface 0.29 eV (31%) too low and the 3 recombinations 0.28 eV (22%) too high. In rev-vdW-DF2, 29 differences between them of over 0.2 eV (0.87 on average) were 58% off, and 86% had the right sign. So rev-vdW-DF2 missed our pass mark (0.2 eV and 25%, with differences under 50% off and 85% right in sign). RPBE met it. Trends between faces are barely tested. No measured case had a halogen, a precursor or a large ligand, or was on Mo or a silicide.", "A random 162 steps were searched again on PET-MAD alone, about three times as hard and from another seed. In rev-vdW-DF2 its top was over 0.1 eV lower (about 14% of a typical barrier) in 24, and that much higher in 11. Only 10 of the lower ones were converged saddles that lead to the products, and those were at most 0.5 eV lower.", "As a test of the program alone, VASP made r²SCAN+rVV10 single points on the same structures for 1099 steps of smaller fragments without spin. Its barriers differed from our DFT code's by a mean 0.004 eV (0.6% of their mean size), and by at most 0.03."], "outcome": "The top is a saddle that was converged on DFT's forces, with a negative curvature along its mode. DFT relaxations from its two sides gave the structures before and after it. Those could stop at 0.05 eV/Å, so either may be a shelf and no true minimum.", "top_above_the_reactants_eV": {"rev-vdW-DF2": 0.6, "r²SCAN+rVV10": 0.75, "optB88-vdW": 0.55, "RPBE": 0.81, "range": "0.26 eV, 38% of their mean size (0.20 eV without RPBE)"}, "reaction_energy_eV": {"rev-vdW-DF2": -0.19, "r²SCAN+rVV10": -0.22, "optB88-vdW": -0.18, "RPBE": -0.13, "range": "0.09 eV, 50% of their mean size (0.04 eV without RPBE)", "signs": "agree"}, "rates": {"about": "By transition-state theory, at kT/h over the highest in free energy of the top and the two sides, with no tunnelling, diffusion or count of equivalent paths. Where two fragments meet, a constant is per site, and is to be multiplied by both coverages. The adsorbate's atoms vibrate harmonically on a rigid slab, with imaginary modes and those under 50 cm⁻¹ raised to that, which understates the entropy of what is loosely bound.", "°C": [200, 300, 400], "forward": {"rev-vdW-DF2_zero_point_change_to_the_top_eV": -0.03, "rev-vdW-DF2_prefactor_over_the_top_at_300_°C_per_s": "3.7e+12", "log10_rate_constant_per_s": {"rev-vdW-DF2": [6.4, 7.5, 8.3], "r²SCAN+rVV10": [4.8, 6.2, 7.2], "optB88-vdW": [7.0, 8.0, 8.7], "RPBE": [4.2, 5.7, 6.7], "range": [2.8, 2.3, 2.0], "range_without_RPBE": [2.2, 1.8, 1.5]}}, "backward": {"rev-vdW-DF2_zero_point_change_to_the_top_eV": -0.01, "rev-vdW-DF2_prefactor_over_the_top_at_300_°C_per_s": "3.8e+12", "log10_rate_constant_per_s": {"rev-vdW-DF2": [4.3, 5.7, 6.8], "r²SCAN+rVV10": [2.4, 4.2, 5.4], "optB88-vdW": [4.9, 6.3, 7.2], "RPBE": [2.7, 4.4, 5.6], "range": [2.5, 2.1, 1.8], "range_without_RPBE": [2.5, 2.1, 1.8]}}}, "in_rev-vdW-DF2": {"apart": {"SiF*": "Si to 3 Ir and 2 Si", "F*": "F to 1 Si", "Si*": "Si to 3 Ir and 2 Si"}, "along_the_path": {"before": {"eV_against_the_top_on_the_structures_mesh": -0.18, "parting_F1–Si2_Å": 1.61, "bonded": "Si to 2 Ir"}, "top": {"eV_against_the_top_on_the_structures_mesh": 0.0, "parting_F1–Si2_Å": 1.75, "bonded": "F to 1 Si; Si to 2 Ir"}, "after": {"eV_against_the_top_on_the_structures_mesh": -0.54, "parting_F1–Si2_Å": 3.13, "bonded": "F to 1 Si; Si to 2 Ir"}}, "at_the_top": {"bonds_to_the_slab_Å": {"F1–Si(s)": [2.23], "Si2–Ir(s)": [2.34, 2.4]}, "own_bonds_Å": {"F1–Si2": 1.75}, "bader_charge_e": 0.41, "bader_charges_e": {"F1": -0.88, "Si2": 1.29}, "work_function_eV": {"clean": 4.95, "with_it": 4.96}, "d_band_centre_of_the_bonded_atoms_when_clean_eV": -2.11, "largest_move_of_a_slab_atom_Å": 0.25, "wavenumbers_cm-1": "111i 113 165 238 301 541", "structure_Å": "F1 0.00 0.00 1.92; Si2 1.53 0.65 1.38; Si(s) -1.09 0.44 0.02; Ir(s) 0.88 1.67 -0.62; Ir(s) 2.91 -0.27 -0.35"}}, "run_times": ["a search for a fragment's poses with the learned potential PET-MAD (98 atoms): 134 s on 16 vCPUs (AMD EPYC).", "a search for a step's saddles with the learned potential PET-MAD (98 atoms): 875 s on 16 vCPUs (AMD EPYC).", "rev-vdW-DF2 search for a saddle and its ends in our DFT code, with the learned potential PET-MAD choosing the steps (98 atoms): 688 s on 16 vCPUs (AMD EPYC).", "rev-vdW-DF2 relaxation of a slab in our DFT code (96 atoms): 55 s on 16 vCPUs (AMD EPYC).", "rev-vdW-DF2 single point on a slab in our DFT code, with a search for lower electronic states, 3 runs (96 to 98 atoms): 24 to 275 s each on 16 vCPUs (AMD EPYC).", "r²SCAN+rVV10 single point on a slab in our DFT code, with a search for lower electronic states, 2 runs (96 to 98 atoms): 126 to 206 s each on 16 vCPUs (AMD EPYC, Intel Xeon).", "optB88-vdW single point on a slab in our DFT code, with a search for lower electronic states, 2 runs (96 to 98 atoms): 24 to 50 s each on 16 vCPUs (AMD EPYC, Intel Xeon).", "RPBE single point on a slab in our DFT code, with a search for lower electronic states, 2 runs (96 to 98 atoms): 22 to 33 s each on 16 vCPUs (AMD EPYC).", "searches for saddles and their ends with a learned potential, and not DFT (98 atoms): 38 s on one shared H100.", "rev-vdW-DF2 force constants of an adsorbate by finite differences in our DFT code (98 atoms): 203 s on 16 vCPUs (AMD EPYC)."]}